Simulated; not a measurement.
{"formula": "PdCr2Te4", "space_group": "Fd-3m", "property": "vacancy", "of": {"defect": "Cr vacancy", "charge": 0}, "method": {"name": "r²SCAN+rVV10 supercell, relaxed in a fixed cell", "program": "dft", "known_error": "In 25 pure metals the vacancy's energy was 0.3 eV from the measured one on average and up to 1.1 eV off; no alloy or metallic compound was checked, and of magnetic compounds only two oxides, whose O vacancies were 0.3 and 0.9 eV too high."}, "notes": ["It is in a ferromagnetic supercell of 56 atoms that repeats every 11.2 Å.", "In the compound the chemical potential of Cr is at most its element's, and wherever it is lower, the vacancy costs less by as much.", "The values leave out spin–orbit coupling.", "The remaining notes are on the crystal's structure and ground state.", "r²SCAN+rVV10 can give a metal moments that are too large, or that the real one lacks, and can choose the wrong order."], "values": {"formation_energy_with_its_atom_put_in_its_element_eV": 2.26, "the_same_with_no_atom_moved_eV": 2.35, "element_as": "antiferromagnetic bcc Cr (space group Im-3m)", "change_of_net_moment_muB": -3.3}, "structure": {"origin_choice": 2, "cell": {"a": 11.232}, "sites": [["Pd", "8a", 0.125, 0.125, 0.125], ["Cr", "16d", 0.5, 0.5, 0.5], ["Te", "32e", 0.2587, 0.2587, 0.2587]], "relaxed_in": "r²SCAN+rVV10", "starting_structure": "a calculated one from the Alexandria database"}, "ground_state": {"method": "r²SCAN+rVV10", "program": "dft", "energy_above_hull_meV_per_atom": 57, "magnetic_order": "ferromagnetic"}, "notes_on_the_results": {"notes": ["Relaxing moves the nearest atoms: 6 Te by 0.02 Å inwards.", "A learned potential (PET-OMat) gave DFT its first guess, and found no other low minimum by pushing the atoms around this vacancy.", "The remaining notes are on the crystal's structure and ground state.", "The crystal's relaxation began in space group I4_1/amd with 14 atoms in the primitive cell, and ended within 0.03 Å of the higher symmetry of space group Fd-3m."]}, "run_times": {"this_property": ["The learned potential PET-OMat, relaxations of a supercell with a vacancy (55 atoms, 1 defect position): 39 s on 16 vCPUs (AMD EPYC).", "r²SCAN+rVV10 relaxation in a fixed cell, 2 runs (3×3×3 k-mesh, spin-polarised, 4 steps): 86 s (56 atoms) and 3.5 min (55 atoms) on 16 vCPUs.", "r²SCAN+rVV10 single point, 4 runs (spin-polarised): from 8 s (14 atoms, 108 k-points) to 14 min (55 atoms, 5×5×5 k-mesh) on 16 vCPUs, summing to 16 min.", "Together these used 5.7 vCPU-hours.", "Its runs, timed or not, include those on the perfect crystal, but not any shared ones behind its element's energy."]}}